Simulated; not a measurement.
{"formula": "Sc2Zn3Sn", "space_group": "Fmmm", "property": "magnetic ground state among collinear orders", "method": {"name": "r²SCAN", "program": "dft", "known_error": "On metals with no moment on V to Ni or in an f shell in our tests, it told rightly whether a magnet has a net moment or is an antiferromagnet in 4 of 7, gave moments to 7 of 18 that have no magnetic order, and made weak magnets' moments several times too large. Its competing phases and elements may have used any of our builds. Put on one zero, their energies agreed within 0.13 meV per atom in nine of ten, but about one magnetic run in fifty ended in another state."}, "notes": ["The moments are spins alone, and a site's is that within a sphere whose radius is about 0.4 of its atom's shortest bond.", "A label such as Sc1 counts that element's sites, in the structure's order.", "The values with spin–orbit coupling rest on a further run, with no atom moved and the spins started along c. All the others leave it out."], "caution": "Some of these results are doubtful; see the notes after them.", "structure": {"cell": {"a": 6.562, "b": 8.847, "c": 15.315}, "sites": [["Sc", "8f", 0.25, 0.25, 0.25], ["Sc", "8g", 0.2439, 0, 0], ["Zn", "8i", 0, 0, 0.1606], ["Zn", "16m", 0, 0.2419, 0.0796], ["Sn", "8i", 0, 0, 0.3345]], "relaxed_in": "r²SCAN", "starting_structure": "a calculated one from the Alexandria database"}, "values": {"magnetic_order": "ferromagnetic", "kind_of_order_is_decided_in_this_method": true, "net_moment_μB_per_formula_unit": 0.34, "magnetisation_T": 0.035, "site_moments_μB": {"Sc1": 0.07, "Sc2": 0.14}, "spin_polarisation_at_fermi_level_percent": -6, "with_spin_orbit": {"net_spin_moment_μB_per_formula_unit": 0.43}, "without_it_on_the_same_k_points": {"net_spin_moment_μB_per_formula_unit": 0.43}, "list_of_orders": [{"order": "parallel spins", "energy_meV_per_magnetic_atom": 0}, {"order": "no moments", "energy_meV_per_magnetic_atom": 3.2}]}, "ground_state": {"method": "r²SCAN", "program": "dft", "energy_above_hull_meV_per_atom": 12}, "notes_on_the_results": {"notes": ["By their coarse meshes of k-points, the list's energies can be several meV off.", "The polarisation is averaged over about 0.1 eV, and is negative since it favours the minority spin.", "DFT often gives a metal weak moments that the real one lacks, so this one's may not be real.", "This is the lowest state found from seven collinear starts. The list's distances and energies, per magnetic atom, are from rougher runs with fewer k-points, on the structure relaxed from parallel spins. With the two compared states relaxed and with the full k-points, the best other state lies 5.8 meV per magnetic atom higher. The atoms that count as magnetic here are half of the Sc."]}}